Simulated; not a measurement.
{"formula": "ZnAs2", "space_group": "P2_1/c", "property": "an insulator's quasiparticle gap, as photoemission measures it", "method": {"name": "G₀W₀, starting from the crystal as relaxed in r²SCAN", "program": "dft", "settings": {"start": "HSE06"}, "as_run": ["G₀W₀ from HSE06, by the DFT code, on the structure that r²SCAN relaxed in the DFT code, with the screening's full dependence on frequency and without spin–orbit coupling or phonons."], "by_quantity": ["band gap, least direct gap: G₀W₀ from HSE06"], "in_general": "One step of many-body perturbation theory corrects a starting functional's band edges for screened exchange and correlation. Excitons, phonons and spin–orbit coupling, which usually lower absorption edges, are left out. Started from r²SCAN it averaged 0.1 eV above 24 simple solids' measured gaps, and started from HSE06 0.3, scattering by 0.2. From r²SCAN, shallow filled d levels left gaps too narrow, by 1.4 eV in CuCl and 0.5 in ZnO, probably partly because our basis is incomplete. The DFT code calculates the quasiparticle levels. Our own scripts extrapolate them in plane waves and k-points, interpolate the corrections onto the crystal's denser bands, and for heavy atoms may estimate spin–orbit coupling from its effect in r²SCAN."}, "notes": ["G₀W₀ from HSE06, by the DFT code, on the structure that r²SCAN relaxed in the DFT code, with the screening's full dependence on frequency and without spin–orbit coupling or phonons."], "values": {"band_gap_by_G₀W₀_from_HSE06_in_eV": 1.18, "least_direct_gap_by_G₀W₀_from_HSE06_in_eV": 1.18, "excess_of_the_least_direct_gap_over_the_band_gap_by_G₀W₀_from_HSE06_in_eV": 0}, "structure": {"cell": {"a": 9.274, "b": 7.69, "c": 8.015, "beta": 102.48}, "sites": [["Zn", "4e", 0.0817, 0.2493, 0.3946], ["Zn", "4e", 0.3888, 0.6002, 0.2232], ["As", "4e", 0.067, 0.7442, 0.8924], ["As", "4e", 0.2377, 0.5127, 0.4329], ["As", "4e", 0.2434, 0.5082, 0.9364], ["As", "4e", 0.3852, 0.5759, 0.7194]], "relaxed_in": "r²SCAN", "starting_structure": "a measured one from the Crystallography Open Database"}, "notes_on_the_results": {"notes": ["Band gap by G₀W₀: 1.18 eV, direct, at Γ.", "In HSE06, G₀W₀'s two edge states lie 0.92 eV apart. With bare exact exchange in place of HSE06's exchange and correlation they would lie 5.5 eV apart, so screening takes back 4.3 eV. The quasiparticles' weights Z are 0.78 at the top and 0.79 at the bottom.", "Convergence: 12 k-points, with the screening and the empty bands cut off at 100 eV, give an unconverged 1.12 eV. Extrapolating the mesh, from 6 and 12 points, changes that by +0.04 eV. Extrapolating the basis, by runs with harder PAW files and cutoffs of up to 260 eV on a coarser mesh, from r²SCAN, and by a remainder that is fitted to higher cutoffs in small cells, changes it by +0.02 eV. The numerical error is about ±0.06 eV, mostly from the basis.", "Spin–orbit coupling changes r²SCAN's gap by under 0.02 eV."], "on_the_method": {"caveats": ["The numerical error is about ±0.06 eV, mostly from the basis."], "uncertainty_of_the_calculation": {"band gap": "0.06 eV"}}}, "run_times": {"this_calculation": ["G₀W₀@HSE06 quasiparticle energies with their ground state (24 atoms, 6 k-points, 1,435 bands, 100 eV screening cutoff): 83 s on 16 vCPUs (AMD EPYC).", "G₀W₀@HSE06 quasiparticle energies with their ground state (24 atoms, 12 k-points, 1,435 bands, 100 eV screening cutoff): 84 s on 60 vCPUs (Intel Xeon).", "G₀W₀@r²SCAN quasiparticle energies with their ground state, 2 runs (24 atoms, 1 k-point): 16 s (1,435 bands, 100 eV screening cutoff) and 31 s (1,563 bands, 105 eV screening cutoff) on 4 vCPUs (AMD EPYC).", "G₀W₀@r²SCAN quasiparticle energies with their ground state (24 atoms, 1 k-point, 2,886 bands, 165 eV screening cutoff): 38 s on 16 vCPUs (AMD EPYC).", "G₀W₀@r²SCAN quasiparticle energies with their ground state (24 atoms, 1 k-point, 5,513 bands, 260 eV screening cutoff): 1.9 min on 60 vCPUs (AMD EPYC).", "r²SCAN single point with band energies (24 atoms, 40 k-points, bands at 6 k-points): 16 s on 16 vCPUs (AMD EPYC).", "r²SCAN+SOC single point with band energies (24 atoms, 30 k-points, with a search for the band edges over many further k-points): 36 s on 16 vCPUs (AMD EPYC).", "Together these used 4.1 vCPU-hours."]}}